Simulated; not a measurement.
{"formula": "Sc2TaB6", "space_group": "P6/mmm", "property": "orbital make-up of the electronic states", "method": {"name": "r²SCAN, with Löwdin's projections of the states", "program": "our DFT code", "known_error": "In our tests on 61 crystals, our DFT code and VASP agreed within 0.05 eV on a centre and 1 point on a share nine times in ten, but another choice of orbitals often changes a share by 10 to 60% of itself, and typically moves a centre by 0.1 eV, or by 0.3 for an early metal's d and 0.7 for a metal's p."}, "notes": ["Our DFT code projects the states on free atoms' orbitals, made orthogonal by Löwdin's method, and our own script averages over energy, so counts and shares are approximate.", "A shell's centre is the mean energy of the middle 80% of its filled states, over all its element's atoms, and its marks are the means around their 10% and 90% points. Its count includes its share of the bonds, so a formally empty shell has one too.", "Energies are from the Fermi level, and states are counted down to −17 eV. A shell may have gaps between its marks, so its centre is a mean and needn't be a level. Weight in a distant band can pull a mark far out, and the centre too.", "Densities of states are of both spins, and are converged to about 5%, except beside narrow peaks and in dips. Those at the Fermi level are averaged over about 0.1 eV, so beside a steep edge they take in its tail.", "The rest of the states lies in shells that aren't named, such as most elements' outer s, or in no orbital, as between the atoms. Most metals' empty p shells aren't projected on, so their neighbours' counts and shares take in part of that weight.", "The d shell of Sc is wide enough to take in part of the neighbours' states, so its weight in the filled states and at the Fermi level can be too high.", "These states are calculated without spin–orbit coupling, which would split Ta 5d."], "values": {"filled_shells": {"Sc 3d": {"electrons_per_atom": 1.9, "centre_eV": -2.97, "lower_mark_eV": -8.5, "upper_mark_eV": -0.5}, "Ta 5d": {"electrons_per_atom": 3.8, "centre_eV": -3.45, "lower_mark_eV": -8.8, "upper_mark_eV": -0.8}, "B 2p": {"electrons_per_atom": 2.5, "centre_eV": -4.39, "lower_mark_eV": -9.0, "upper_mark_eV": -1.8}}, "states_at_the_fermi_level_per_eV_per_atom": 0.17, "mean_states_per_eV_per_atom_in_ranges_from_the_fermi_level": {"−1.5 to 0 eV": 0.23, "−0.3 to 0 eV": 0.2, "0 to 0.3 eV": 0.15, "0 to 1.5 eV": 0.11}, "shares_at_the_fermi_level_percent": {"Sc 3d": 46, "B 2p": 27, "Ta 5d": 24, "the rest": 3}, "states_at_the_fermi_level_per_eV_per_atom_of_its_element": {"Sc 3d": 0.35, "Ta 5d": 0.36, "B 2p": 0.069}}, "structure": {"cell": {"a": 5.385, "c": 3.422}, "sites": [["Sc", "2c", "1/3", "2/3", 0], ["Ta", "1a", 0, 0, 0], ["B", "6k", 0.3306, 0, 0.5]], "relaxed_in": "r²SCAN", "starting_structure": "a calculated one from the Alexandria database"}, "ground_state": {"method": "r²SCAN", "program": "our DFT code", "energy_above_hull_meV_per_atom": 0, "magnetic_order": "none"}, "notes_on_the_results": {"notes": ["Within 1.5 eV of the Fermi level the density of states, per eV and atom and averaged over about 0.1 eV, is highest (0.30) at −1.45 eV. Within 1.5 eV of the Fermi level it is lowest (0.064) at +0.85 eV."]}, "run_times": {"this_property": ["Our DFT code, r²SCAN single point with density of states (9 atoms, 640 k-points, 3,724-point k-mesh for the density of states): 24 s on 4 vCPUs (AMD EPYC)."]}}